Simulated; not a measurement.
{"formula": "Sr3BiN", "space_group": "Pm-3m", "property": "point defect", "of": {"defect": "interstitial H"}, "method": {"name": "r²SCAN+rVV10 supercell at one k-point, searched from several starting structures in PBEsol, corrected for its size, and set against HSE06's band edges", "program": "VASP 6.6.1, with our DFT code for the band edges and the permittivity, and pydefect 0.10.1 for the correction", "known_error": "Hydrogen's levels were 0.07 eV from measured ones on average in eight semiconductors; formation energies were 0.5 eV off for Schottky and Frenkel pairs, nearly all in halides, and a like calculation of neutral oxygen vacancies was 0.8 eV off."}, "notes": ["Charges from +1 to −1 were calculated, in a supercell of 50 atoms whose images lie 11.6 Å apart. There, at one mean-value k-point, away from Γ, VASP relaxed eleven defect structures with PBEsol, and then, with r²SCAN+rVV10, the best at each charge that the defect held. A relaxation stops, often at its first step in the second functional, once it is predicted to gain under 4 meV more in the first or 8 meV in the second, and that gain is counted. One that runs out of steps may have up to 50 meV left. The size correction (after Kumagai and Oba) uses a static permittivity of 28.", "Only its likeliest places were calculated, so a lower one may have been missed. Only the nearest neighbours are listed, so longer bonds may be left out.", "The remaining notes are on the crystal's structure and ground state.", "The ground state's two gaps alone don't show whether spin–orbit coupling has inverted the bands.", "Without spin–orbit coupling, the gap in r²SCAN+rVV10 of a compound of Pb, Bi or Po can be far wider than the real one, as it is in PbTe and Bi₂Te₃.", "With spin–orbit coupling a gap in r²SCAN+rVV10 is usually too narrow, unless the bands are inverted, so it needn't be nearer the real one than the gap without."], "caution": "The crystal's structure or ground state is in some doubt; see the notes after the results.", "structure": {"cell": {"a": 5.199}, "sites": [["Sr", "3c", 0, 0.5, 0.5], ["Bi", "1a", 0, 0, 0], ["N", "1b", 0.5, 0.5, 0.5]], "relaxed_in": "r²SCAN+rVV10", "starting_structure": "a calculated one from the Materials Project"}, "values": {"host_band_gap_eV": 0.92, "stable_charges": [1, 0], "transition_levels": [{"charges": "+1/0", "above_valence_band_eV": 0.92, "below_conduction_band_eV": 0.01, "kind": "shallow donor"}], "formation_energy_with_fermi_level_at_valence_band_top_eV": {"+1": -0.35, "0": 0.57, "-1": 1.77}, "formation_energy_with_fermi_level_in_mid_gap_eV": 0.11, "growth_for_these_energies": {"favours_the_defect": "most", "chemical_potentials_from_elements_at_0_K_eV": {"H": -0.71}, "in_equilibrium_with": ["H₂ gas at 1000 K and 1 bar"]}}, "ground_state": {"method": "r²SCAN+rVV10", "program": "our DFT code", "energy_above_hull_meV_per_atom": 0, "magnetic_order": "none"}, "notes_on_the_results": {"notes": ["Aligned by the mean electrostatic potential, HSE06's valence-band top lies 0.35 eV below r²SCAN+rVV10's, and its conduction-band bottom 0.08 eV above r²SCAN+rVV10's, whose gap is 0.49 eV with the supercell's settings. These values leave out spin–orbit coupling, which narrows the ground state's gap by 0.21 eV. Unless it is said below, a deep level stays put while those edges move, so its depth changes by that edge's shift.", "The level (+1/0) is shallow: no deeper state of its electron was found by a search that began in PBEsol, and a hydrogen-like model with a calculated band mass of 0.32 free-electron masses binds it by under 0.01 eV. No negative state was found to be stable in the gap (though the crossing (+1/−1) lies only 0.14 eV inside the conduction band).", "At a charge of +1, it has 1 N at 1.04 Å.", "At a charge of −1 it or the atoms near it can rearrange, but the best such structure that was found misses being stable by 0.29 eV where it comes nearest: it has 4 Sr at 2.45 Å and 2 Bi at 2.91 Å.", "H₂ is taken as no richer than at 1000 K and 1 bar, and all else is at 0 K. With the Fermi level less than 0.35 eV above the valence-band top its energy is below zero, so it would form until it had pushed the Fermi level back.", "The remaining notes are on the crystal's structure and ground state.", "Learned potentials relaxed some other structures of this formula and put them higher, and DFT didn't calculate them, so one may still be lower."]}, "run_times": {"this_property": ["Our DFT code, r²SCAN single point, 2 runs (5 atoms): 5 s (54 k-points) and 6 s (256 k-points) on 4 vCPUs (AMD EPYC).", "Our DFT code, r²SCAN single point with band energies, 3 runs (5 atoms): from 5 s (256 k-points, bands at 2 k-points) to 10 s (256 k-points, bands at 44 k-points) on 4 vCPUs (AMD EPYC), summing to 21 s.", "Our DFT code, HSE06 single point (5 atoms, 108 k-points): 14 s on 16 vCPUs (AMD EPYC).", "Our DFT code, r²SCAN DFPT Γ-point phonons, permittivity and Born charges with their ground state (5 atoms, 256 k-points, 2,048-point k-mesh for the density and further k-points of its own for the field's response): 26 s on 16 vCPUs (AMD EPYC).", "pydefect, finite-size charge corrections, 11 runs: 2 to 3 s each on 4 vCPUs (AMD EPYC), summing to 29 s.", "Its runs, timed or not, include those on the perfect crystal, and any on an element, but not those behind its hull of competing phases."]}}